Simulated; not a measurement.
{"film": "IrSi", "face": "IrSi(011)", "precursor": "Ir(acac)3", "co_reactants": ["SiH3CH3"], "abbreviations": {"Hacac": "acetylacetone (enol), C5H8O2", "acac": "acetylacetonate, C5H7O2"}, "about": "A calculated cycle of thermal atomic layer deposition (ALD), in growth on one face of the film itself, so it says nothing of nucleation on another material. Its values are calculated, and use a measurement only where they say so. The precursor and the process may never have been tried, and volatility wasn't calculated. * marks an adsorbed species, (g) a gas and (s) a solid. Formulas show which atoms are joined, and no multiple bonds.", "caveat": "In rev-vdW-DF2's tests of this slab with Cl, CO and an adatom, a finer k-mesh than the energies' moved an energy of adsorption by up to 0.03 eV (1.6%), and more held layers by 0.07 eV (4.1%), where the percentages are of those energies' mean size.", "series": ["Thermal ALD on IrSi(011) with SiH3CH3, in which the metal's precursor changes", "Thermal ALD on IrSi(011) from Ir(acac)3, in which the co-reactant changes", "Thermal ALD from Ir(acac)3 and SiH3CH3, in which the film or its face changes"], "conditions": "Ir(acac)3 at 10 Pa for 2 s, then SiH3CH3 at 100 Pa for 10 s, each followed by 5 s in vacuum.", "method": {"slab": "The slab was cut from the crystal at rev-vdW-DF2's lattice (a = 5.556, b = 3.295, c = 6.265 Å), and is 7.4 Å thick, with its lowest 50% of atoms held and Si outermost. In rev-vdW-DF2 it had the lowest surface energy, by only 1 to 3%, of 38 endings of 9 low-index faces that aren't polar, each in its smallest cell, at chemical potentials midway between those of the film's equilibria with its two neighbouring solids.", "dft": "Plane-wave PAW DFT in our DFT code. Each adsorbed fragment and each step was calculated alone on a slab about 11 to 14 Å wide. Learned potentials proposed poses and paths, and rev-vdW-DF2 gave the structures and the adsorbates' harmonic vibrations. r²SCAN+rVV10, optB88-vdW and RPBE are single points on those. optB88-vdW is close kin to rev-vdW-DF2, so their agreement shows little. RPBE has no dispersion, and can leave a molecule unbound on those structures, which acts as a false barrier to its landing, so its kinetics means little for bulky precursors.", "network": "The steps were listed by rule: the loss of each ligand, the scissions of small fragments, chosen transfers of H and of ligands, and the ways to volatile products. A step outside that list may be faster. A metal complex or silane that any of our cycles doses is taken only in the pose in which it lands, even where a step makes it on the face. Some have a form that is lower by 0.2 to about 2 eV, so such a step can be far too slow. A larger ligand breaks down only by the one or two routes that a rough search with the learned potential PET-MAD found easiest, and takes H in one order. That choice matters: for one Ru precursor, adding other cycles' carbon fragments cut the growth 7 to 600 times, and the precursor's own deposition thousands of times.", "rates": "Harmonic transition-state theory, on the adsorbates' own modes less a saddle's lowest, with those under 50 cm⁻¹ raised to that, and ideal gases with their full entropy. There's no tunnelling, and equivalent paths count once. Diffusion and a molecule's landing in its adsorbed state are assumed to have no barrier. An atom joins or leaves a solid, with no barrier, as a bare adatom. On a flat face a lone one usually lies well above the solid, so the last ligand may leave more easily at a real step or island. A metal atom can also do so with one of the face's O, as at a kink, and in a further run with one halogen. Either can give etching, which may or may not be real. Where DFT's layers of a compound film's own elements, or of Al or Zn, gather into islands, atoms also pass straight between those and the solids, which can speed etching as well as growth, though a step's values are a lone adatom's. Other atoms first have to leave theirs.", "simulation": "Our own mean-field rate equations, with 15 sites a nm² and nothing fitted to measurements, ran from the clean face for up to 100 cycles. Residues can go on building up for thousands, so even a growth that isn't marked as still changing may later fall, or stop. By-products never return, one with a metal, Si or B but no C or H leaves no faster than its vapour pressure in that functional allows (where it isn't also a reactant, and the calculated solids and 100 Pa of O2 can make it up; RPBE's is often many powers of ten above the others', and can give false etching), and the face keeps its structure. In a cycle, residues stay on top and block the face, and a solid that their chemical potentials favour is only noted. The precursor was also run by itself, on the steps that all its cycles on this face share, and once more with its metal's carbides, nitrides, oxides and phosphides free to grow and one atomic layer of the film within reach. Any carbon of its own can also become graphite, with no barrier, in a third such run, and in no other. In those three its own O, and its N except on a nitride, are crowded as its other fragments are. No other solid has a surface of its own, so the model can miss the growth of an oxide that ends a real window. The cycles ended sooner only where they repeated exactly, or were very slow to integrate. Any others are marked as still changing if their deposit varied by over 5% plus 0.005 atoms a nm² in the last 30, unless they swing. A swing's mean can depend on the time steps. The metal and each calculated compound of the film's two elements can grow, with no barrier to nucleation or to mixing, though a bare metal atom reaches a compound only through its pure solid, and one atomic layer of the earlier film can react in each cycle, or in the whole of a reactant's run by itself. Many windows rest on that depth. Si or B that nothing takes up stays adsorbed, so its dose limits itself by assumption. Bare foreign adatoms that are under 1e-20 a site name no solid, unless the face also holds islands of them, or bare carbon chains.", "crowding": "A fragment's binding weakens as in DFT's layers of it, or of one with the same two or more atoms other than H, and steeply beyond the densest, which a small cell can make too sharp for a large ligand. Any other, and NH3, is raised by the layer's spreading pressure times its van der Waals footprint, and if it's volatile by at most its binding. Any attraction in DFT's layers is left out, unless single atoms gather into islands. A gas with a calculated vapour pressure counts as volatile above 1e-4 Pa, a sharp switch that can itself start or stop the growth. Only this cycle's own layers lend their curves, so another cycle on this face may crowd the same fragment differently. A molecule that may lie on top of the layer takes almost no room, so one that evaporates slowly can pile up past a layer. A metal complex's saddle is raised as its reactants are, and any other by the mean of its two sides. There are no hydrogen bonds between unlike species, so NH3 and H2O are hindered too much. In 5678 of our rev-vdW-DF2 calculations of a fragment or a saddle in a layer of another, made after this rule was chosen, the mean rise was 0.52 eV, and 0.80 eV by this rule, whose mean error was 0.50 eV (77% of the rises' mean size). 40% of those layers were of O, CO, Cl or F, and 75% on pure metals. A full layer can jam, since a step's products need their whole size in it, which can give a false lack of growth. Growth can be very sensitive to those sizes: making one residue 7% smaller cut one cycle's a hundredfold, and giving fragments that differ only in H their own sizes, in place of one, moved some onsets by over 200 K, in several functionals alike. The model also assumes that H crowds only H, that bare metal atoms crowd only each other, that a co-reactant's own O, N, halogen, Si, B, Al or Zn species crowd only each other (but for O beside a halide or oxide precursor), and that all the rest crowd each other. In DFT's layers those groups do crowd each other. The assumption stands in for a real layer's defects and for reactions on top of it, so the groups' amounts can add up to more than a real face holds. One further run has a single group. Where a layer was calculated in two cells, and its lone fragment binds more strongly in the wider one than in the narrower, that gain is left out, as is any smaller repulsion."}, "checks_against_measurements": ["This model missed our pass mark against published processes (70% of each outcome right, and temperatures within 50 K, better than guessing their median and 75% in order). So did an earlier version, whose cases guided its changes. It ran at its own doses, on flat faces, and is fitted to no case, but wasn't built blind to any. Growth counted, self-limited or not, at any temperature that the paper tried, unless one foreign solid stayed favoured. The figures are rev-vdW-DF2's. Its new cases are too few for a pass. Of 6 processes that grew the metal, it grew it in 3, but all of those are just old cases with one more dose. In 6 that grew an oxide or a nitride, it grew no metal, but nothing else either. For 7 precursors, its temperatures of decomposition were a mean 219 K from the published ones (42% of the absolute temperature; +162 K with its sign), or 120 K (23%; +40 K) if their carbon can become graphite, against 85 K for guessing their median. Many of the published ones are only upper bounds, and one is disputed. On the old cases, which are no test of the changes, it grew the metal in 19 of the 24 that did (RPBE in 4, and rev-vdW-DF2 in 2 if every adsorbate crowds every other), and wrongly in 3 of the 11 that didn't. It was off by 78 K (16%; +58 K) in 18 lowest reported temperatures of growth, against 47 K for guessing, and by 267 K (50%; +255 K) in 8 of decomposition, or 126 K (24%; +37 K) with graphite, against 86 K. Temperatures outside 50 to 650 °C count as those ends, and without graphite 9 of the 15 precursors didn't decompose below 650 °C. Most of the processes that grew the metal burn the ligands of Ru, Rh or Ir, and none confirms the model's growth from a chloride, or of a silicide or an aluminide.", "Against the tabulated enthalpies of 26 whole reactions of 12 precursors (halides, carbonyls and RuO₄), for each molecule of precursor, the mean absolute error was 1.57 eV (47% of the mean size) in rev-vdW-DF2, 1.59 (47%) in r²SCAN+rVV10, 1.94 (57%) in optB88-vdW and 1.76 (52%) in RPBE. Every one was too far uphill in every method, so the methods' spread doesn't show this error. VASP repeated three of them in all but RPBE, and was a further 0.05 to 0.36 eV uphill (2% to 13% of the error). In rev-vdW-DF2, 93 differences between them of over 0.3 eV (5.1 on average) were 15% off, and 95% had the right sign. So rev-vdW-DF2 missed our pass mark (0.5 eV and 15%). For 3 that burn two precursors' ligands, the mean absolute error was 5.53 eV (8.9% of the mean size) in rev-vdW-DF2, 4.46 (7.1%) in r²SCAN+rVV10, 5.67 (9.1%) in optB88-vdW and 4.88 (7.8%) in RPBE. So rev-vdW-DF2 missed our pass mark (the same).", "Against 15 barriers of small molecules on Ru, Rh, Ir and NiAl, derived from measurements (three are those of functionals that match molecular beams, one of them RPBE), the mean absolute error was 0.41 eV (46% of the mean size) in rev-vdW-DF2, 0.50 (55%) in r²SCAN+rVV10, 0.35 (39%) in optB88-vdW and 0.16 (18%) in RPBE. On average rev-vdW-DF2 put the 7 from the gas 0.56 eV (77%) too low, the 5 splittings on the surface 0.29 eV (31%) too low and the 3 recombinations 0.28 eV (22%) too high. In rev-vdW-DF2, 29 differences between them of over 0.2 eV (0.87 on average) were 58% off, and 86% had the right sign. So rev-vdW-DF2 missed our pass mark (0.2 eV and 25%, with differences under 50% off and 85% right in sign). RPBE met it. Trends between faces are barely tested. No measured case had a halogen, a precursor or a large ligand, or was on Mo or a silicide.", "Against 9 binding energies of H, O and small molecules on Ru, Rh and Ir, derived from measurements, the mean absolute error was 0.33 eV (29% of the mean size) in rev-vdW-DF2, 0.49 (43%) in r²SCAN+rVV10, 0.33 (29%) in optB88-vdW and 0.29 (25%) in RPBE. In rev-vdW-DF2, all of them were too strong. RPBE's error is mostly that of NH₃ and two alkanes, which it binds too weakly or not at all. In rev-vdW-DF2, 7 differences between them of over 0.2 eV (0.61 on average) were 25% off, and 100% had the right sign. So rev-vdW-DF2 missed our pass mark (0.2 eV and 25%, with differences under 50% off and 85% right in sign). Trends between faces are barely tested. No measured case had a halogen, a precursor or a large ligand, or was on Mo or a compound."], "this_network": {"fragments": 64, "steps": {"with a saddle": 89, "with no saddle on their lowest proposed path": 4, "with an estimated top": 3}, "layers": 15}, "how_steps_are_given": "Each functional's list is the reaction energy and the barrier (electronic, in eV), and log10 of the rate constant per second at 200, 300 and 400 °C. All are for the bare face, and count from reactants that lie apart, so crowding changes them. A rate is the constant times each reactant's coverage, and a landing's is for one site at its dose's pressure. The bonds and the prefactor are rev-vdW-DF2's, and the prefactor goes with the electronic barrier at 300 °C. The lists of fastest steps rank only scissions, chosen transfers and desorption, and not additions or most other reverse steps, which may be faster.", "cycle": {"simulation": "rev-vdW-DF2's at 250 °C", "outcome": "unlimited growth, off the film's composition, with solid C favoured", "its last cycle's balance for each Ir atom, to two figures, without traces but with side reactions, which an endless supply of gas can make huge": "Ir(acac)3(g) + 1.7 SiH3CH3(g) → 0.33 Ir3Si5(s) + 2.2 CH3CHCH2(g) + 0.045 CH3CCH(g) + 2.8 CH2CO(g) + 1.3 C2H4(g) + 1.3 CO2(g) + 0.41 CO(g) + 3.1 H2(g) + 0.22 H2O(g)", "route": "One closed route along that cycle's net flows, for one unit of Ir3Si5. Others run beside it, so its net reaction needn't be the balance.", "net": {"reaction": "3 Ir(acac)3(g) + 5 SiH3CH3(g) → Ir3Si5(s) + 9 CH3CHCH2(g) + 9 CH2CO(g) + 1/4 C2H4(g) + 9/2 CO2(g) + 10 H2(g)", "electronic energy, and free energy at 200, 300 and 400 °C with each gas at 1 bar, in eV": {"rev-vdW-DF2": [10.88, -9.52, -13.27, -17.01], "r²SCAN+rVV10": [12.82, -7.59, -11.34, -15.08], "optB88-vdW": [11.81, -8.6, -12.35, -16.09], "RPBE": [5.49, -14.92, -18.67, -22.41]}, "agreement": "The functionals agree on the sign at 300 °C, where they differ by up to 7.33 eV, or 53% of its mean size.", "by_other_methods": {"about": "Enthalpy at 298 K, partly from measurement. The gases and the solid's free atoms are in each method, in Gaussians, with rev-vdW-DF2's vibrations. The atoms condense by their elements' measured enthalpies of sublimation (CRC Handbook, 2000), and a compound forms from its elements in rev-vdW-DF2. It has no spin–orbit coupling, whose lowering of a heavy atom would put deposition further downhill. No rate or simulation uses it. Against the tabulated enthalpies of 12 reductions of gaseous halides and oxides by H₂, the mean absolute error was 0.46 eV (20% of the mean size) in ωB97M-V, 0.55 (23%) in ωB97M(2) and 0.35 (15%) in CCSD(T). So ωB97M-V missed our pass mark (0.5 eV and 15%). On the 26 reactions by which the slabs' methods were checked, the mean absolute error was 0.72 eV (21% of the mean size) in ωB97M-V, 0.85 (25%) in ωB97M(2) and 0.32 (9.4%) in CCSD(T). On the 3 that burn ligands, the mean absolute error was 1.68 eV (2.7% of the mean size) in ωB97M-V, 1.68 (2.7%) in ωB97M(2) and 0.32 (2.1%) in CCSD(T) (on the 1 that gave a value). No scored case had Rh or Ir.", "enthalpy_at_25_°C_eV": {"ωB97M-V": 9.66, "ωB97M(2)": 11.29}}}, "doses": [{"dose": "Ir(acac)3", "sum": "3 Ir(acac)3(g) + 5 CH3* + 5 Si* → Ir3Si5(s) + 9 CH3CHCH2(g) + 9 CH2CO(g) + 1/4 C2H4(g) + 9/2 CO2(g) + 5/2 H2(g)", "steps": [{"step": "Ir(acac)3(g) → Ir(acac)3*", "times": "3", "rev-vdW-DF2": [-1.97, 0.0, 3.6, 3.5, 3.5], "r²SCAN+rVV10": [-2.53, 0.0, 3.6, 3.5, 3.5], "optB88-vdW": [-2.11, 0.0, 3.6, 3.5, 3.5], "RPBE": [0.66, 0.66, -12.2, -10.8, -9.9]}, {"step": "Ir(acac)3* → Ir(acac)2* + acac*", "times": "3", "note": "Its top is the highest of several saddles.", "rev-vdW-DF2": [-3.34, 1.18, 0.9, 3.0, 4.5], "r²SCAN+rVV10": [-3.69, 1.1, 1.6, 3.6, 5.0], "optB88-vdW": [-3.14, 1.26, 0.0, 2.2, 3.9], "RPBE": [-2.54, 1.48, -2.3, 0.3, 2.2], "bonds_at_the_saddle": "Ir–O 2.07 Å", "log10_prefactor": 13.3}, {"step": "Ir(acac)2* → Ir(acac)* + acac*", "times": "3", "rev-vdW-DF2": [-0.49, 0.51, 7.5, 8.5, 9.1], "r²SCAN+rVV10": [-0.57, 0.65, 6.0, 7.2, 8.1], "optB88-vdW": [-0.28, 0.46, 8.1, 8.9, 9.5], "RPBE": [-0.07, 0.36, 9.1, 9.8, 10.3], "bonds_at_the_saddle": "Ir–O 3.24 Å", "log10_prefactor": 12.9}, {"step": "Ir(acac)* → Ir(CH3C(O)CHC(CH2)O)* + H*", "times": "3", "rev-vdW-DF2": [-0.06, 0.68, 6.3, 7.2, 8.0], "r²SCAN+rVV10": [-0.29, 0.72, 5.8, 6.9, 7.7], "optB88-vdW": [0.12, 0.72, 5.8, 6.8, 7.6], "RPBE": [0.12, 0.89, 4.0, 5.4, 6.4], "bonds_at_the_saddle": "C–H 1.66 Å", "log10_prefactor": 13.2}, {"step": "Ir(CH3C(O)CHC(CH2)O)* → Ir* + CH3C(O)CHC(CH2)O*", "times": "3", "note": "Its top is the highest of several saddles.", "rev-vdW-DF2": [-0.16, 1.05, 1.8, 3.8, 5.1], "r²SCAN+rVV10": [-0.19, 1.36, -1.4, 1.1, 2.9], "optB88-vdW": [-0.05, 0.88, 3.7, 5.3, 6.5], "RPBE": [0.21, 0.85, 3.9, 5.5, 6.6], "bonds_at_the_saddle": "Ir–C 3.05 Å", "log10_prefactor": 13.0}, {"step": "acac* → CH3C(O)CHC(CH2)O* + H*", "times": "6", "rev-vdW-DF2": [-0.31, 0.46, 10.2, 10.8, 11.3], "r²SCAN+rVV10": [-0.55, 0.5, 9.7, 10.5, 11.0], "optB88-vdW": [-0.17, 0.34, 11.4, 11.9, 12.2], "RPBE": [-0.15, 0.2, 12.9, 13.1, 13.1], "bonds_at_the_saddle": "C–H 1.42 Å", "log10_prefactor": 14.9}, {"step": "CH3C(O)CHC(CH2)O* → CH3C(O)CHCCH2* + O*", "times": "9", "rev-vdW-DF2": [1.0, 1.42, -0.4, 2.2, 4.0], "r²SCAN+rVV10": [1.21, 1.6, -2.3, 0.6, 2.7], "optB88-vdW": [0.82, 1.22, 1.7, 4.0, 5.5], "RPBE": [0.71, 1.16, 2.4, 4.5, 6.0], "bonds_at_the_saddle": "C–O 2.47 Å", "log10_prefactor": 14.7}, {"step": "CH3C(O)CHCCH2* → CH2CCH* + CH3CO*", "times": "9", "rev-vdW-DF2": [0.27, 0.84, 3.7, 5.2, 6.2], "r²SCAN+rVV10": [-0.1, 0.66, 5.6, 6.7, 7.5], "optB88-vdW": [0.52, 1.0, 2.0, 3.8, 5.0], "RPBE": [0.41, 1.06, 1.3, 3.2, 4.6], "bonds_at_the_saddle": "C–C 2.19 Å", "log10_prefactor": 12.5}, {"step": "CH3CO* → CH2CO* + H*", "times": "9", "rev-vdW-DF2": [0.3, 1.09, 2.4, 4.2, 5.4], "r²SCAN+rVV10": [0.12, 1.05, 2.8, 4.5, 5.7], "optB88-vdW": [0.44, 1.22, 1.0, 3.0, 4.4], "RPBE": [0.43, 1.28, 0.4, 2.5, 4.0], "bonds_at_the_saddle": "C–H 1.65 Å", "log10_prefactor": 13.7}, {"step": "CH2CO* → CH2CO(g)", "times": "9", "rev-vdW-DF2": [2.06, 2.06, -2.6, 1.0, 3.6], "r²SCAN+rVV10": [2.45, 2.45, -6.8, -2.4, 0.6], "optB88-vdW": [1.93, 1.93, -1.2, 2.2, 4.6], "RPBE": [1.24, 1.24, 6.2, 8.3, 9.8], "log10_prefactor": 19.2}, {"step": "CH3* → CH2* + H*", "times": "5", "rev-vdW-DF2": [0.6, 1.09, 1.6, 3.5, 4.8], "r²SCAN+rVV10": [0.44, 1.09, 1.6, 3.4, 4.7], "optB88-vdW": [0.77, 1.16, 0.9, 2.9, 4.2], "RPBE": [0.86, 1.27, -0.3, 1.9, 3.5], "bonds_at_the_saddle": "C–H 1.63 Å", "log10_prefactor": 13.0}, {"step": "CH2* → CH* + H*", "times": "19/4", "rev-vdW-DF2": [0.76, 1.2, 1.6, 3.6, 5.0], "r²SCAN+rVV10": [0.79, 1.27, 0.8, 3.0, 4.5], "optB88-vdW": [0.79, 1.28, 0.7, 2.9, 4.5], "RPBE": [0.85, 1.28, 0.8, 2.9, 4.5], "bonds_at_the_saddle": "C–H 1.63 Å", "log10_prefactor": 14.2}, {"step": "CH2* + CH* → CH2CH*", "times": "1/4", "rev-vdW-DF2": [-0.85, 0.66, 5.9, 7.1, 8.0], "r²SCAN+rVV10": [-0.84, 0.77, 4.8, 6.2, 7.2], "optB88-vdW": [-0.9, 0.6, 6.5, 7.6, 8.4], "RPBE": [-1.01, 0.62, 6.3, 7.5, 8.3], "bonds_at_the_saddle": "C–C 1.99 Å", "log10_prefactor": 13.0}, {"step": "CH* + O* → HCO*", "times": "9/2", "rev-vdW-DF2": [-1.03, 0.23, 10.5, 11.0, 11.3], "r²SCAN+rVV10": [-1.06, 0.4, 8.7, 9.5, 10.0], "optB88-vdW": [-0.99, 0.16, 11.3, 11.6, 11.8], "RPBE": [-1.14, 0.09, 12.1, 12.2, 12.4], "bonds_at_the_saddle": "C–O 2.22 Å", "log10_prefactor": 13.0}, {"step": "HCO* → CO* + H*", "times": "9/2", "rev-vdW-DF2": [-0.1, 0.98, 4.3, 6.0, 7.2], "r²SCAN+rVV10": [-0.1, 1.13, 2.8, 4.7, 6.1], "optB88-vdW": [-0.07, 0.97, 4.5, 6.1, 7.3], "RPBE": [-0.16, 0.89, 5.3, 6.8, 7.9], "bonds_at_the_saddle": "C–H 1.30 Å", "log10_prefactor": 14.6}, {"step": "CH2CCH* + H* → CH3CCH*", "times": "9", "rev-vdW-DF2": [-0.43, 0.55, 7.6, 8.6, 9.2], "r²SCAN+rVV10": [-0.23, 0.81, 4.9, 6.3, 7.3], "optB88-vdW": [-0.62, 0.39, 9.3, 10.0, 10.4], "RPBE": [-0.68, 0.44, 8.8, 9.6, 10.1], "bonds_at_the_saddle": "C–H 1.65 Å", "log10_prefactor": 13.4}, {"step": "CH3CCH* + H* → CH3CHCH*", "times": "9", "rev-vdW-DF2": [-0.09, 0.85, 4.0, 5.6, 6.7], "r²SCAN+rVV10": [0.07, 0.96, 2.8, 4.6, 5.8], "optB88-vdW": [-0.19, 0.87, 3.8, 5.4, 6.5], "RPBE": [-0.23, 0.82, 4.3, 5.8, 6.9], "bonds_at_the_saddle": "C–H 1.62 Å", "log10_prefactor": 13.0}, {"step": "CH3CHCH* + H* → CH3CHCH2*", "times": "9", "rev-vdW-DF2": [-0.19, 0.55, 7.2, 8.2, 8.9], "r²SCAN+rVV10": [-0.04, 0.78, 4.8, 6.2, 7.2], "optB88-vdW": [-0.32, 0.48, 8.0, 8.8, 9.4], "RPBE": [-0.18, 0.59, 6.8, 7.8, 8.6], "bonds_at_the_saddle": "C–H 1.69 Å", "log10_prefactor": 13.0}, {"step": "CH3CHCH2* → CH3CHCH2(g)", "times": "9", "rev-vdW-DF2": [1.16, 1.16, 6.3, 8.3, 9.7], "r²SCAN+rVV10": [1.44, 1.44, 3.3, 5.9, 7.6], "optB88-vdW": [1.09, 1.09, 7.0, 8.9, 10.2], "RPBE": [0.24, 0.24, 13.0, 13.1, 13.1], "log10_prefactor": 18.5}, {"step": "CH2CH* + H* → C2H4*", "times": "1/4", "rev-vdW-DF2": [-0.15, 0.56, 7.1, 8.2, 8.9], "r²SCAN+rVV10": [0.01, 0.8, 4.6, 6.1, 7.1], "optB88-vdW": [-0.28, 0.49, 7.9, 8.8, 9.4], "RPBE": [-0.21, 0.56, 7.1, 8.2, 8.9], "bonds_at_the_saddle": "C–H 1.67 Å", "log10_prefactor": 13.1}, {"step": "C2H4* → C2H4(g)", "times": "1/4", "rev-vdW-DF2": [1.16, 1.16, 5.3, 7.4, 8.8], "r²SCAN+rVV10": [1.43, 1.43, 2.4, 5.0, 6.7], "optB88-vdW": [1.08, 1.08, 6.2, 8.1, 9.4], "RPBE": [0.47, 0.47, 12.7, 13.1, 13.1], "log10_prefactor": 17.6}, {"step": "CO* + O* → CO2*", "times": "9/2", "rev-vdW-DF2": [-0.41, 0.23, 10.5, 10.9, 11.2], "r²SCAN+rVV10": [-0.5, 0.22, 10.5, 10.9, 11.3], "optB88-vdW": [-0.34, 0.21, 10.6, 11.1, 11.3], "RPBE": [-0.39, 0.19, 10.9, 11.3, 11.5], "bonds_at_the_saddle": "C–O 2.06 Å", "log10_prefactor": 12.9}, {"step": "CO2* → CO2(g)", "times": "9/2", "rev-vdW-DF2": [0.97, 0.97, 6.3, 8.0, 9.2], "r²SCAN+rVV10": [1.22, 1.22, 3.6, 5.8, 7.3], "optB88-vdW": [0.95, 0.95, 6.6, 8.2, 9.4], "RPBE": [0.3, 0.3, 13.0, 13.1, 13.1], "log10_prefactor": 16.6}, {"step": "2 H* → H2*", "times": "5/2", "rev-vdW-DF2": [0.66, 1.09, 2.3, 4.3, 5.7], "r²SCAN+rVV10": [0.99, 1.39, -0.9, 1.6, 3.5], "optB88-vdW": [0.51, 0.93, 3.9, 5.7, 6.9], "RPBE": [0.48, 1.01, 3.1, 5.0, 6.3], "bonds_at_the_saddle": "H–H 0.79 Å", "log10_prefactor": 13.9}, {"step": "H2* → H2(g)", "times": "5/2", "rev-vdW-DF2": [0.06, 0.06, 11.8, 11.7, 11.6], "r²SCAN+rVV10": [0.07, 0.07, 11.6, 11.6, 11.5], "optB88-vdW": [0.07, 0.07, 11.7, 11.6, 11.6], "RPBE": [-0.02, 0.0, 12.6, 12.4, 12.2], "log10_prefactor": 12.2}, {"step": "Ir* → Ir(s)", "times": "3", "reaction_energy_eV": {"rev-vdW-DF2": -1.2, "r²SCAN+rVV10": -1.33, "optB88-vdW": -1.1, "RPBE": -1.08}}, {"step": "3/5 Ir(s) + Si* → 1/5 Ir3Si5(s)", "times": "5", "reaction_energy_eV": {"rev-vdW-DF2": -0.43, "r²SCAN+rVV10": -0.56, "optB88-vdW": -0.44, "RPBE": -0.45}}]}, {"dose": "SiH3CH3", "sum": "5 SiH3CH3(g) → 15/2 H2(g) + 5 CH3* + 5 Si*", "steps": [{"step": "SiH3CH3(g) → SiH3CH3*", "times": "5", "rev-vdW-DF2": [-0.39, 0.0, 5.1, 5.0, 5.0], "r²SCAN+rVV10": [-0.49, 0.0, 5.1, 5.0, 5.0], "optB88-vdW": [-0.41, 0.0, 5.1, 5.0, 5.0], "RPBE": [0.14, 0.14, 0.9, 1.4, 1.8]}, {"step": "SiH3CH3* → SiH2CH3* + H*", "times": "5", "rev-vdW-DF2": [-1.56, 0.04, 12.0, 12.0, 12.1], "r²SCAN+rVV10": [-1.88, 0.07, 11.7, 11.8, 11.9], "optB88-vdW": [-1.32, 0.04, 12.0, 12.1, 12.1], "RPBE": [-1.27, 0.1, 11.3, 11.5, 11.6], "bonds_at_the_saddle": "Si–H 1.52 Å", "log10_prefactor": 12.4}, {"step": "SiH2CH3* → SiHCH3* + H*", "times": "5", "note": "Its lowest proposed path had no saddle. Any further barrier is the height of a pose on that path over the lowest one.", "rev-vdW-DF2": [-0.27, 0.28, 10.3, 10.9, 11.3], "r²SCAN+rVV10": [-0.36, 0.3, 10.1, 10.7, 11.2], "optB88-vdW": [-0.23, 0.25, 10.7, 11.2, 11.6], "RPBE": [-0.21, 0.27, 10.5, 11.1, 11.5], "log10_prefactor": 13.4}, {"step": "SiHCH3* → SiCH3* + H*", "times": "5", "rev-vdW-DF2": [0.0, 0.45, 8.2, 8.9, 9.5], "r²SCAN+rVV10": [-0.06, 0.53, 7.3, 8.2, 8.9], "optB88-vdW": [0.1, 0.52, 7.4, 8.3, 9.0], "RPBE": [-0.11, 0.38, 8.9, 9.5, 10.0], "bonds_at_the_saddle": "Si–H 1.73 Å", "log10_prefactor": 12.9}, {"step": "SiCH3* → CH3* + Si*", "times": "5", "rev-vdW-DF2": [-0.09, 1.19, 0.1, 2.2, 3.8], "r²SCAN+rVV10": [-0.09, 1.31, -1.1, 1.2, 2.9], "optB88-vdW": [-0.09, 1.18, 0.2, 2.3, 3.8], "RPBE": [-0.01, 1.38, -1.9, 0.6, 2.3], "bonds_at_the_saddle": "C–Si 2.09 Å", "log10_prefactor": 12.7}, {"step": "2 H* → H2*", "times": "15/2", "values": "as above"}, {"step": "H2* → H2(g)", "times": "15/2", "values": "as above"}]}]}, "competing_reactions": {"fastest_steps_of_each_reactant_and_ligand": {"Ir(acac)3*": [{"step": "Ir(acac)3* → Ir(acac)3(g)", "rev-vdW-DF2": [1.97, 1.97, 0.7, 4.3, 6.8], "r²SCAN+rVV10": [2.53, 2.53, -5.3, -0.7, 2.6], "optB88-vdW": [2.11, 2.11, -0.8, 3.0, 5.7], "RPBE": [-0.66, 0.0, 13.0, 13.1, 13.1], "log10_prefactor": 21.6}, {"step": "Ir(acac)3* → Ir(acac)2* + acac*", "values": "as above"}, {"step": "Ir(acac)3* → Ir(CH3C(O)CHC(CH2)O)(acac)2* + H*", "rev-vdW-DF2": [-1.94, 1.17, 1.0, 2.9, 4.2], "r²SCAN+rVV10": [-2.24, 1.07, 2.1, 3.8, 5.0], "optB88-vdW": [-1.95, 1.31, -0.5, 1.6, 3.1], "RPBE": [-1.21, 1.58, -3.4, -0.7, 1.1], "bonds_at_the_saddle": "C–H 1.83 Å", "log10_prefactor": 13.2}], "SiH3CH3*": [{"step": "SiH3CH3* → SiH3CH3(g)", "rev-vdW-DF2": [0.39, 0.39, 11.5, 12.1, 12.4], "r²SCAN+rVV10": [0.49, 0.49, 10.4, 11.2, 11.7], "optB88-vdW": [0.41, 0.41, 11.3, 11.9, 12.3], "RPBE": [-0.14, 0.0, 13.0, 13.1, 13.1], "log10_prefactor": 15.5}, {"step": "SiH3CH3* → SiH2CH3* + H*", "values": "as above"}, {"step": "SiH3CH3* → SiH3* + CH3*", "note": "In DFT further bonds parted beyond its top.", "rev-vdW-DF2": [-1.53, 1.51, -3.6, -0.8, 1.1], "r²SCAN+rVV10": [-1.81, 1.5, -3.5, -0.7, 1.2], "optB88-vdW": [-1.36, 1.61, -4.6, -1.7, 0.4], "RPBE": [-1.3, 1.75, -6.1, -2.9, -0.7], "bonds_at_the_saddle": "C–Si 2.38 Å", "log10_prefactor": 12.5}], "acac*": [{"step": "acac* → CH3C(O)CHC(CH2)O* + H*", "values": "as above"}]}, "the_precursor_alone": {"about": "One dose and purge of the precursor on the clean face at 400 °C, in rev-vdW-DF2's simulation.", "gases_given_off_less_taken_up_per_nm2": {"CH2CO(g)": 180, "C2H4(g)": 160, "Ir(acac)3(g)": -60, "CO(g)": 59, "CO2(g)": 58, "H2(g)": 27, "CH3CHCH2(g)": 22}, "left_on_each_nm2": {"OH*": 0.7, "O*": 0.21}, "one_of_its_routes": "Ir(acac)3(g) → Ir(s) + 3/2 CH3CHCH2(g) + 3 CH2CO(g) + 3/2 C2H4(g) + 3/2 CO2(g)", "steps": [{"step": "Ir(acac)3(g) → Ir(acac)3*", "values": "as above"}, {"step": "Ir(acac)3* → Ir(acac)2* + acac*", "values": "as above"}, {"step": "Ir(acac)2* → Ir(acac)* + acac*", "values": "as above"}, {"step": "Ir(acac)* → Ir(CH3C(O)CHC(CH2)O)* + H*", "values": "as above"}, {"step": "Ir(CH3C(O)CHC(CH2)O)* → Ir* + CH3C(O)CHC(CH2)O*", "values": "as above"}, {"step": "acac* → CH3C(O)CHC(CH2)O* + H*", "times": "2", "values": "as above"}, {"step": "CH3C(O)CHC(CH2)O* → CH3C(O)CHCCH2* + O*", "times": "3", "values": "as above"}, {"step": "CH3C(O)CHCCH2* → CH2CCH* + CH3CO*", "times": "3", "values": "as above"}, {"step": "CH2CCH* → CHC* + CH2*", "times": "3/2", "rev-vdW-DF2": [0.44, 1.39, -0.7, 1.8, 3.5], "r²SCAN+rVV10": [0.36, 1.69, -3.9, -0.8, 1.3], "optB88-vdW": [0.43, 1.28, 0.4, 2.7, 4.3], "RPBE": [0.4, 1.31, 0.1, 2.5, 4.1], "bonds_at_the_saddle": "C–C 1.93 Å", "log10_prefactor": 14.0}, {"step": "CH3CO* → CH2CO* + H*", "times": "3", "values": "as above"}, {"step": "CH2CO* → CH2CO(g)", "times": "3", "values": "as above"}, {"step": "CH2* → CH* + H*", "times": "3/2", "values": "as above"}, {"step": "CH* + O* → HCO*", "times": "3/2", "values": "as above"}, {"step": "HCO* → CO* + H*", "times": "3/2", "values": "as above"}, {"step": "CH2CCH* + H* → CH3CCH*", "times": "3/2", "values": "as above"}, {"step": "CH3CCH* + H* → CH3CHCH*", "times": "3/2", "values": "as above"}, {"step": "CH3CHCH* + H* → CH3CHCH2*", "times": "3/2", "values": "as above"}, {"step": "CH3CHCH2* → CH3CHCH2(g)", "times": "3/2", "values": "as above"}, {"step": "CHC* + H* → C2H2*", "times": "3/2", "rev-vdW-DF2": [-0.57, 0.7, 6.2, 7.4, 8.3], "r²SCAN+rVV10": [-0.43, 1.04, 2.6, 4.5, 5.8], "optB88-vdW": [-0.71, 0.57, 7.6, 8.6, 9.3], "RPBE": [-0.63, 0.61, 7.2, 8.3, 9.0], "bonds_at_the_saddle": "C–H 1.62 Å", "log10_prefactor": 13.6}, {"step": "C2H2* + H* → CH2CH*", "times": "3/2", "rev-vdW-DF2": [-0.19, 0.86, 4.1, 5.6, 6.7], "r²SCAN+rVV10": [-0.09, 0.92, 3.4, 5.1, 6.3], "optB88-vdW": [-0.23, 0.95, 3.1, 4.8, 6.0], "RPBE": [-0.33, 0.84, 4.2, 5.7, 6.8], "bonds_at_the_saddle": "C–H 1.60 Å", "log10_prefactor": 13.2}, {"step": "CH2CH* + H* → C2H4*", "times": "3/2", "values": "as above"}, {"step": "C2H4* → C2H4(g)", "times": "3/2", "values": "as above"}, {"step": "CO* + O* → CO2*", "times": "3/2", "values": "as above"}, {"step": "CO2* → CO2(g)", "times": "3/2", "values": "as above"}, {"step": "Ir* → Ir(s)", "values": "as above"}]}, "by_thermodynamics": {"about": "Each reactant's most favourable overall reaction by itself or with the film, whatever its rate, among the calculated solids and this network's gases, by rev-vdW-DF2's free energy at 300 °C.", "Ir(acac)3": {"reaction": "5 IrSi(s) + Ir(acac)3(g) → 2 Ir3Si(s) + 3 SiO2(s) + 39/4 C(s) + 21/4 CH4(g)", "electronic energy, and free energy at 200, 300 and 400 °C with each gas at 1 bar, in eV": {"rev-vdW-DF2": [-15.49, -17.62, -17.99, -18.34], "r²SCAN+rVV10": [-16.54, -18.67, -19.04, -19.38], "optB88-vdW": [-16.14, -18.26, -18.63, -18.98], "RPBE": [-13.31, -15.44, -15.81, -16.16]}, "agreement": "The functionals agree on the sign at 300 °C, where they differ by up to 3.23 eV, or 18% of its mean size."}, "SiH3CH3": {"reaction": "SiH3CH3(g) → SiC(s) + 3 H2(g)", "electronic energy, and free energy at 200, 300 and 400 °C with each gas at 1 bar, in eV": {"rev-vdW-DF2": [-0.01, -1.2, -1.38, -1.57], "r²SCAN+rVV10": [0.08, -1.11, -1.29, -1.48], "optB88-vdW": [0.03, -1.17, -1.35, -1.53], "RPBE": [0.6, -0.59, -0.77, -0.96]}, "agreement": "The functionals agree on the sign at 300 °C, where they differ by up to 0.61 eV, or 51% of its mean size."}}, "decomposition_in_the_gas": {"method": "Single points in Gaussian bases in our DFT code, on PBE0-D3(BJ) structures, for the single steps that a search with the learned potential OrbMol-v2 found likeliest. Saddles have transition-state theory's rates, and bonds that break without one a ceiling, from rejoining at every collision. The rates are for 10 Pa of the vapour in 100 Pa of N2, and are forward ones alone, so less is lost where the products rejoin. Surfaces, chains and routes of several steps aren't counted, and can be far faster. Against 5 measured rates of silanes' and aluminium alkyls' eliminations at high pressure, the rates were off by a mean factor of 18.1 in ωB97M-V, 19.8 in PBE0-D3(BJ) and 86.0 in r²SCAN-D4. As free-energy barriers, in ωB97M-V, 8 differences between them of over 0.2 eV (0.68 on average) were 29% off, and 100% had the right sign. So ωB97M-V missed our pass mark (tenfold, with differences under 50% off and 85% right in sign). No transition metal's rate was checked, nor the slowing at low pressure. These rates aren't in the simulation.", "Ir(acac)3": {"fastest_at_400_°C": "Ir(acac)3 → Ir(acac)2 + acac", "log10 of a ceiling on the calculated channels' forward rate per second at 200, 300 and 400 °C": {"ωB97M-V": [-12.3, -6.2, -2.0], "PBE0-D3(BJ)": [-11.5, -5.6, -1.4], "r²SCAN-D4": [-12.6, -6.5, -2.2], "ωB97M(2)": [-14.3, -7.9, -3.4]}}, "SiH3CH3": {"fastest_at_400_°C": "SiH3CH3 → SiHCH3 + H2", "doubts": ["This molecule is one of the check's. At 915 °C and high pressure, ωB97M-V's rate for single molecules is 1.8 times too slow."], "log10 of the calculated channels' forward rate per second at 200, 300 and 400 °C": {"ωB97M-V": [-14.1, -9.2, -5.7], "PBE0-D3(BJ)": [-12.9, -8.2, -4.9], "r²SCAN-D4": [-12.6, -7.9, -4.7], "ωB97M(2)": [-15.1, -10.0, -6.4], "CCSD(T)": [-14.6, -9.5, -6.0]}}}}, "simulated_growth": {"about": "Simulated every 25 °C. Growth is the metal's atoms a nm² in the last cycle, and counts from 0.15. It's unlimited, as in chemical vapour deposition, if it's over 30 or if a dose of the precursor by itself still deposits over a quarter as much after 200 to 1,900 s of it, on the shared steps, which lack any traps or routes that this cycle's add. That deposit may then still be changing, by tenfold or more. What one reactant deposits otherwise is named at about that share, and etching is a net loss of the metal. Such rates assume an endless supply of gas. Self-limited growth needn't be saturated, since the cycle may clear the residues that stop a reactant by itself. A window is where growth is self-limited, the metal's share of the deposit is within 9 at.% of the film's, the precursor doesn't go on depositing with its residues, and no foreign solid is named. One is named only if it's favoured at the end of every dose (in unlimited growth, of the precursor's), among the elements and the incomplete set of compounds, nearly all binary, that were calculated. The face also has to hold over one atom a nm² of each of its foreign elements, even if only in whole ligands, so a solid may be favoured within a window too. Of several, the one that gains most for each of its atoms is named, though another may be more stable. Wherever growth passed those tests as self-limited, up to five cycles were also run with the precursor's dose 100 times as long, and likewise with that of any co-reactant with Al or Zn. The precursor's part of a deposit is its metal, and that co-reactant's is all the rest. Unless that part was then under 4.5 atoms a nm², or under 7.5 times the usual growth, whole runs followed with the dose 10 and 100 times as long, and one that swings gives its mean. A rise from one length to the next is steep if each usual dose's length adds over 0.15 atoms a nm², and over a quarter of the usual growth. Growth doesn't count as self-limited where that part passes 45 atoms a nm² (80 for the precursor on a metal, with a co-reactant of Si or B, or with one of Al or Zn where the precursor alone deposits under 0.15) with or after a steep rise, even if it then levels off. Where the hundredfold dose gave under 45, but over 13.5 and over 22.5 times the usual growth, a dose 1,000 times as long was run too, which counts only if its own rise is steep. All those runs start from the clean face, which a longer dose can poison sooner, so a rise can be missed. The amounts are given up to 400 °C, and not for the further runs. All four functionals put every checked deposition from a halide, a carbonyl or RuO4 too far uphill, by about half of its enthalpy's mean size, so a lack of growth, or etching, may be false even where they agree.", "doubt": "Any metal from the precursor by itself grows at this compound face's rates, though it would soon cover the face, so such growth may be false. The precursor's carbon has no sink in the model's main runs, so any that stays shuts the face, and limits the growth by assumption. A lack of deposition by the precursor alone, or a window's upper end, is therefore no sign that it's stable. In the other limit, if its carbon can also become graphite with no barrier, which may be too easy, the precursor alone first goes on depositing at 250 °C in rev-vdW-DF2. Only bare C atoms and chains become graphite, so any other fragments can jam the face, and delay that by over 100 K. In rev-vdW-DF2 at 350 °C a dose converts or removes nearly all of the main solid in the one layer within reach, so with a deeper reach it might go on.", "rev-vdW-DF2": {"outcomes": {"50 °C": "no growth of IrSi", "75 to 200 °C": "no growth of IrSi, with solid C favoured", "225 °C": "no growth of IrSi, with solid SiO2 favoured", "250 to 325 °C": "unlimited growth, off the film's composition, with solid C favoured", "350 °C": "unlimited growth, off the film's composition, with solid C favoured; a dose converts or removes nearly all of the main solid within reach, so the amounts may depend on that assumed depth", "375 °C": "unlimited growth, off the film's composition, with solid C favoured", "400 to 425 °C": "unlimited growth, off the film's composition, with solid SiO2 favoured", "450 to 650 °C": "unlimited growth, off the film's composition"}, "°C": [100, 150, 200, 250, 300, 350, 400], "Ir in a cycle": [0, 0, 0, 0.36, 4.0, 18, 60], "Si in a cycle": [0, 0, 0, 0.6, 6.7, 29, 100], "Ir from the precursor alone, with no sink for its carbon": [0, 0, 0.0079, 0.45, 3.4, 15, 60], "Ir from the precursor alone, if its residues can form solids, and its carbon graphite, with no barrier": [0, 0, 0.0079, 0.45, 3.4, 15, 60], "still_changing_in_the_last_cycle": "225 °C", "C left in broken ligands by its first dose": [1.5, 9.4, 8.7, 3.3, 0.072, 0, 0], "at_225_°C_where_the_cycles_give_no_growth": {"left_on_each_nm2": {"Si*": 15, "OH*": 3.3, "CH3*": 1.5, "H*": 0.29}, "most_limiting_step": "2 H* → H2*, in the dose and purge of SiH3CH3. Its barrier on the bare face is 1.09 eV. Made ten times faster both ways, it raises the growth a few cycles later from 0.073 to 0.16, the most of 33 tried that pile up no residue. Over the last 20 of 200 more cycles the mean growth is 0.14 with that haste, and 0.063 without."}}, "r²SCAN+rVV10": {"outcomes": {"50 to 150 °C": "no growth of IrSi, with solid SiO2 favoured", "175 to 225 °C": "no growth of IrSi, with solid C favoured", "250 to 300 °C": "no growth of IrSi, with solid SiO2 favoured", "325 to 375 °C": "unlimited growth, off the film's composition, with solid SiO2 favoured", "400 to 650 °C": "unlimited growth, off the film's composition, with solid C favoured"}, "°C": [100, 150, 200, 250, 300, 350, 400], "Ir in a cycle": [0, 0, 0, 0.017, 0.083, 0.7, 5.1], "Si in a cycle": [0.0059, 0, 0, 0.029, 0.14, 1.2, 8.4], "Ir from the precursor alone, with no sink for its carbon": [0, 0, 0, 0, 0.099, 0.73, 4.5], "Ir from the precursor alone, if its residues can form solids, and its carbon graphite, with no barrier": [0, 0, 0, 0, 0.098, 0.7, 4.3], "still_changing_in_the_last_cycle": "250 °C", "C left in broken ligands by its first dose": [8.0, 12, 12, 9.3, 6.0, 2.5, 0.87], "at_300_°C_where_the_cycles_give_no_growth": {"left_on_each_nm2": {"Si*": 15, "OH*": 4.6, "H*": 0.36, "CH3*": 0.12}, "most_limiting_step": "H2O* → H2O(g), in the dose and purge of Ir(acac)3. Its barrier on the bare face is 0.92 eV. Made ten times faster both ways, it raises the growth a few cycles later from 0.083 to 0.19, the most of 32 tried that pile up no residue. Over the last 20 of 200 more cycles the mean growth is 0.19 with that haste, and 0.083 without."}}, "optB88-vdW": {"outcomes": {"50 to 75 °C": "no growth of IrSi", "100 to 225 °C": "no growth of IrSi, with solid C favoured", "250 to 275 °C": "self-limited growth, off the film's composition, with solid SiO2 favoured", "300 to 350 °C": "self-limited growth, off the film's composition", "375 to 400 °C": "unlimited growth, off the film's composition, with solid SiO2 favoured", "425 °C": "unlimited growth, off the film's composition, with solid SiO2 favoured; a dose converts or removes nearly all of the main solid within reach, so the amounts may depend on that assumed depth", "450 to 525 °C": "unlimited growth, off the film's composition, with solid SiO2 favoured", "550 to 650 °C": "unlimited growth, off the film's composition"}, "°C": [100, 150, 200, 250, 300, 350, 400], "Ir in a cycle": [0, 0, 0, 0.23, 2.1, 3.0, 6.6], "Si in a cycle": [0, 0, 0, 0.38, 3.5, 5.1, 11], "Ir from the precursor alone, with no sink for its carbon": [0, 0, 0, 0, 0.026, 0.52, 4.7], "Ir from the precursor alone, if its residues can form solids, and its carbon graphite, with no barrier": [0, 0, 0, 0, 0.026, 0.52, 4.7], "atoms a nm² in a cycle with longer doses of Ir(acac)3": {"275 °C": {"times as long": [1, 10, 100], "Ir": [0.82, 2.7, 6.7], "Si": [1.4, 4.5, 11]}, "350 °C": {"times as long": [1, 10, 100], "Ir": [3.0, 5.8, 33], "Si": [5.1, 9.6, 54]}}, "C left in broken ligands by its first dose": [0.054, 2.4, 10, 6.3, 0, 0, 0], "at_225_°C_where_the_cycles_give_no_growth": {"left_on_each_nm2": {"Si*": 14, "CH3*": 5.1, "SiCH3*": 0.45, "H*": 0.075}, "most_limiting_step": "2 H* → H2*, in the dose and purge of SiH3CH3. Its barrier on the bare face is 0.93 eV. Made ten times faster both ways, it raises the growth a few cycles later from 0.0037 to 0.069, the most of 34 tried that pile up no residue. Over the last 20 of 200 more cycles the mean growth is 0.12 with that haste, and 0.045 without."}}, "RPBE": {"outcomes": {"50 to 100 °C": "no growth of IrSi", "125 to 300 °C": "no growth of IrSi, with solid C favoured", "325 to 650 °C": "no growth of IrSi"}, "°C": [100, 150, 200, 250, 300, 350, 400], "Ir in a cycle": [0, 0, 0, 0, 0, 0, 0], "Si in a cycle": [0.01, 0, 0, 0, 0, 0, 0], "Ir from the precursor alone, with no sink for its carbon": [0, 0, 0, 0, 0, 0, 0], "Ir from the precursor alone, if its residues can form solids, and its carbon graphite, with no barrier": [0, 0, 0, 0, 0, 0, 0], "still_changing_in_the_last_cycle": "100 °C", "C left in broken ligands by its first dose": [0, 0, 0, 0, 0, 0, 0], "at_400_°C_where_the_cycles_give_no_growth": {"left_on_each_nm2": {"Si*": 15}}}, "rev-vdW-DF2, if every adsorbate crowds every other": {"50 to 100 °C": "no growth of IrSi", "125 to 350 °C": "no growth of IrSi, with solid C favoured", "375 to 650 °C": "no growth of IrSi"}}, "one_simulated_cycle": {"about": "Cycle 78 of rev-vdW-DF2's simulation at 250 °C, on each nm². Only the largest amounts are given.", "doses": [{"dose": "Ir(acac)3", "gases_given_off_less_taken_up": {"CH2CO(g)": 0.94, "CH3CHCH2(g)": 0.79, "C2H4(g)": 0.41, "CO2(g)": 0.39, "Ir(acac)3(g)": -0.36, "CO(g)": 0.11, "H2(g)": 0.065}, "left_after_its_purge": {"Si*": 15, "OH*": 2.6, "CH3*": 0.91, "H*": 0.13, "SiCH3*": 0.091, "CH2CO*": 0.054}, "change_in_solids": {"Ir3Si5(s)": 0.1}}, {"dose": "SiH3CH3", "gases_given_off_less_taken_up": {"H2(g)": 1.1, "SiH3CH3(g)": -0.6, "CO2(g)": 0.066, "CH2CO(g)": 0.062, "H2O(g)": 0.062, "C2H4(g)": 0.045, "CO(g)": 0.042}, "left_after_its_purge": {"Si*": 15, "OH*": 2.4, "CH3*": 1.4, "H*": 0.23}, "change_in_solids": {}}]}, "simulated_window_up_to_400_°C": {"rev-vdW-DF2": "none", "r²SCAN+rVV10": "none", "optB88-vdW": "none", "RPBE": "none", "agreement": "No functional has one.", "rev-vdW-DF2, if every adsorbate crowds every other": "none", "self-limited growth, without the window's other conditions": {"rev-vdW-DF2": "none", "r²SCAN+rVV10": "none", "optB88-vdW": "250 to 350 °C", "RPBE": "none"}}}